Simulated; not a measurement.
{"formula": "C13H12ClNO3S", "space_group": "P-1", "property": "orbital make-up of the electronic states", "method": {"name": "r²SCAN+rVV10, with Löwdin's projections of the states", "program": "our DFT code", "known_error": "In our tests on 61 crystals, our DFT code and VASP agreed within 0.05 eV on a centre and 1 point on a share nine times in ten, but another choice of orbitals often changes a share by 10 to 60% of itself, and typically moves a centre by 0.1 eV, or by 0.3 for an early metal's d and 0.7 for a metal's p."}, "notes": ["Our DFT code projects the states on free atoms' orbitals, made orthogonal by Löwdin's method, and our own script averages over energy, so counts and shares are approximate.", "A shell's centre is the mean energy of the middle 80% of its filled states, over all its element's atoms, and its marks are the means around their 10% and 90% points. Its count includes its share of the bonds, so a formally empty shell has one too.", "Energies are from the valence-band top, and states are counted down to −12 eV. A shell may have gaps between its marks, so its centre is a mean and needn't be a level. Weight in a distant band can pull a mark far out, and the centre too.", "The shares of the highest filled and the lowest empty state are means over any states that are degenerate with them. Those within 0.3 eV can differ, since a flatter band nearby can outweigh that state.", "The rest of the states lies in shells that aren't named, such as most elements' outer s, or in no orbital, as between the atoms.", "The remaining notes are on the crystal's structure and ground state.", "In a crystal of molecules, the gap in r²SCAN+rVV10 was typically 35 to 45% narrower than by G₀W₀ in our tests."], "caution": "Some of these results are doubtful; see the notes after them.", "structure": {"cell": {"a": 7.975, "b": 8.678, "c": 10.484, "alpha": 77, "beta": 75.77, "gamma": 66.89}, "sites": [["C", "2i", 0.0148, 0.1219, 0.3349], ["C", "2i", 0.0807, 0.2757, 0.5151], ["C", "2i", 0.0997, 0.6833, 0.5022], ["C", "2i", 0.1303, 0.7627, 0.5913], ["C", "2i", 0.1946, 0.0837, 0.3524], ["C", "2i", 0.1923, 0.4848, 0.1203], ["C", "2i", 0.227, 0.1592, 0.4431], ["C", "2i", 0.2172, 0.3665, 0.0403], ["C", "2i", 0.241, 0.6247, 0.0626], ["C", "2i", 0.2871, 0.39, 0.9051], ["C", "2i", 0.2788, 0.1313, 0.872], ["C", "2i", 0.3161, 0.6487, 0.9288], ["C", "2i", 0.3383, 0.532, 0.8489], ["H", "2i", 0.0151, 0.9393, 0.7315], ["H", "2i", 0.1081, 0.3326, 0.5861], ["H", "2i", 0.137, 0.466, 0.2255], ["H", "2i", 0.1353, 0.1568, 0.9224], ["H", "2i", 0.2153, 0.5943, 0.4459], ["H", "2i", 0.1776, 0.2578, 0.0846], ["H", "2i", 0.3096, -0.0084, 0.298], ["H", "2i", 0.3665, 0.1261, 0.4586], ["H", "2i", 0.3057, 0.0666, 0.7876], ["H", "2i", 0.3614, 0.7544, 0.8874], ["H", "2i", 0.3719, 0.0528, 0.942], ["H", "2i", 0.448, 0.4413, 0.6694], ["O", "2i", 0.3125, 0.2847, 0.8187], ["O", "2i", 0.3548, 0.8547, 0.6703], ["O", "2i", 0.4803, 0.6837, 0.4846], ["N", "2i", 0.422, 0.544, 0.7135], ["S", "2i", 0.3582, 0.7209, 0.6092], ["Cl", "2i", 0.2152, 0.7742, 0.1596]], "relaxed_in": "r²SCAN+rVV10", "starting_structure": "a measured one from the Crystallography Open Database"}, "values": {"filled_shells": {"C 2p": {"electrons_per_atom": 2.8, "centre_eV": -5.07, "lower_mark_eV": -9.4, "upper_mark_eV": -1.3}, "H 1s": {"electrons_per_atom": 0.6, "centre_eV": -6.01, "lower_mark_eV": -9.9, "upper_mark_eV": -3.3}, "O 2p": {"electrons_per_atom": 4.6, "centre_eV": -4.29, "lower_mark_eV": -7.8, "upper_mark_eV": -2.3}, "N 2p": {"electrons_per_atom": 3.7, "centre_eV": -5.6, "lower_mark_eV": -10.2, "upper_mark_eV": -1.2}, "S 3p": {"electrons_per_atom": 1.5, "centre_eV": -7.83, "lower_mark_eV": -10.7, "upper_mark_eV": -4.5}, "Cl 3p": {"electrons_per_atom": 5.1, "centre_eV": -3.47, "lower_mark_eV": -6.8, "upper_mark_eV": -1.9}}, "shares_within_0.3_eV_of_the_valence_band_top_percent": {"C 2p": 59, "O 2p": 18, "N 2p": 10, "Cl 3p": 9, "H 1s": 2, "the rest": 2}, "shares_within_0.3_eV_of_the_conduction_band_bottom_percent": {"C 2p": 81, "S 3p": 6, "O 2p": 3, "N 2p": 2, "H 1s": 1, "the rest": 8}, "shares_of_the_highest_filled_state_percent": {"C 2p": 62, "O 2p": 18, "N 2p": 10, "Cl 3p": 6, "H 1s": 2, "S 3p": 1, "the rest": 2}, "shares_of_the_lowest_empty_state_percent": {"C 2p": 79, "S 3p": 6, "O 2p": 4, "N 2p": 2, "H 1s": 1, "the rest": 8}}, "ground_state": {"method": "r²SCAN+rVV10", "program": "our DFT code", "energy_above_hull_meV_per_atom": 279, "magnetic_order": "none"}, "notes_on_the_results": {"notes": ["What a shell has below the lowest energy that is counted, as in the 2s bands of N, O and F, is left out, so its count can be short. That limit may run through a band here, so the marks and centres of N 2p and S 3p may depend on it.", "The remaining notes are on the crystal's structure and ground state.", "Its volume ends 6% smaller than in the measured structure from which it began. The calculation leaves out thermal and zero-point expansion."]}, "run_times": {"this_property": ["Our DFT code, r²SCAN+rVV10 single point with density of states (62 atoms, 48 k-points, 336-point k-mesh for the density of states): 2.1 min on 16 vCPUs (AMD EPYC)."]}}